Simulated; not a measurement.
{"formula": "FeO(OH)", "space_group": "Pmn2_1", "property": "band gap", "method": {"name": "HSE06, without phonons or spin–orbit coupling", "program": "dft", "known_error": "In our tests on 44 magnetic insulators of 3d metals, HSE06 missed the measured gap, mostly an edge of absorption, by 0.7 eV on average, and was usually too wide."}, "notes": ["Excitations within a partly filled d shell can absorb light far below this gap.", "Coordinates of k are in the reciprocal axes of the conventional cell.", "The remaining notes are on the crystal's structure and ground state.", "The measured crystal that matches it was made under high pressure, and may be only metastable at normal pressure.", "A real form can lie above another if it is made at high pressure or temperature. DFT can also misrank two forms, as r²SCAN puts rutile above anatase, and hcp Co above bcc.", "r²SCAN+U can choose the wrong magnetic order, or give one to a crystal that really has none."], "values": {"band_gap_eV": 3.23, "gap_type": "indirect, but nearly direct", "valence_top_at": "zone-boundary point k = (0, 0, 0.5)", "conduction_bottom_at": "Γ", "least_direct_gap_eV": 3.24, "least_direct_gap_at": "zone-boundary point k = (0, 0, 0.5)", "sizes_of_the_largest_moments_within_atomic_spheres_μB": {"Fe": 3.96}}, "measured": ["Measured on FeO(OH) (α (goethite), Pnma): ordered moment 4 μB (for Fe).", "Measured on FeHO2 (Pnma): ordered moment 3.8 μB (powder, for Fe, quoted from Bocquet and Kennedy).", "Measured on FeHO2 (Pnma): ordered moment 3.64 μB (for Fe, at 65 K, by neutron diffraction, on a powder)."], "structure": {"cell": {"a": 3.011, "b": 4.457, "c": 4.967}, "sites": [["Fe", "2a", 0, 0.2197, 0], ["O", "2a", 0, 0.0068, 0.3399], ["O", "2a", 0, 0.4955, 0.6447], ["H", "2a", 0, 0.3199, 0.5202]], "relaxed_in": "r²SCAN+U (U = 2.5 eV on Fe)", "starting_structure": "a measured one from the Crystallography Open Database"}, "ground_state": {"method": "r²SCAN+U", "program": "dft", "energy_above_hull_meV_per_atom": 6, "band_gap_eV": 2.24, "magnetic_order": "antiferromagnetic"}, "notes_on_the_results": {"notes": ["The remaining notes are on the crystal's structure and ground state.", "The crystal lies 6 meV per atom above another structure of this formula, a measured one (COD 2211652) in space group Pnma."]}, "run_times": {"this_property": ["HSE06 single point with band energies (8 atoms, 108 k-points, bands at 10 k-points, spin-polarised): 24 s on 16 vCPUs (AMD EPYC)."]}}